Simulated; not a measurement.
{"formula": "Mg3IrPd2Ga3", "space_group": "P-62m", "property": "Bader charges", "method": {"name": "r²SCAN, with Bader's analysis of the density", "program": "our DFT code", "known_error": "In our tests on over 100 crystals, our DFT code's and VASP's mean charges of an element differed by 0.01 e in the median, and by about 0.3 e at most, in perchlorates, where our DFT code's match a calculation with all the electrons."}, "notes": ["A Bader charge is not an oxidation state: in a salt it's usually smaller, and in an alloy it also counts how the atoms share the space.", "Our own script averages the atoms' charges, and gives any maximum of the density on a bond between two like atoms of a non-metal or metalloid to those atoms.", "Electrons between the atoms, as in an electride, count as an atom's unless the density has a maximum there.", "The values leave out spin–orbit coupling."], "structure": {"cell": {"a": 7.292, "c": 3.138}, "sites": [["Mg", "3f", 0.3857, 0, 0], ["Ir", "1a", 0, 0, 0], ["Pd", "2d", "1/3", "2/3", 0.5], ["Ga", "3g", 0.7192, 0, 0.5]], "relaxed_in": "r²SCAN", "starting_structure": "a calculated one from the Alexandria database"}, "values": {"mean_charges_e": {"Mg": 1.6, "Ir": -1.68, "Pd": -1.58, "Ga": 0.02}, "mean_basin_volumes_Å3": {"Mg": 5.7, "Ir": 24.7, "Pd": 25.7, "Ga": 17.1}}, "ground_state": {"method": "r²SCAN", "program": "our DFT code", "energy_above_hull_meV_per_atom": 46, "magnetic_order": "none"}, "run_times": {"this_property": ["Our DFT code, r²SCAN single point with Bader charges (9 atoms, 784 k-points): 35 s on 4 vCPUs (AMD EPYC)."]}}